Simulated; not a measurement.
{"formula": "MgCd4Se5", "space_group": "I-4", "property": "point defect", "of": {"defect": "interstitial H"}, "method": {"name": "HSE06 supercell at one k-point, with the atoms held where r²SCAN+rVV10 left them after a search in PBEsol, and corrected for its size", "program": "VASP 6.6.1, with our DFT code for the band gap and the permittivities, and pydefect 0.10.1 for the correction", "known_error": "Hydrogen's levels were 0.09 eV from measured ones on average in eight semiconductors."}, "notes": ["Charges from +1 to −1 were calculated, in a supercell of 50 atoms whose images lie 9.6 Å apart. There, at one mean-value k-point, away from Γ, VASP relaxed eleven defect structures with PBEsol, and then, with r²SCAN+rVV10, the best at each charge that the defect held. A relaxation stops, often at its first step in the second functional, once it is predicted to gain under 4 meV more in the first or 8 meV in the second, and that gain is counted. One that runs out of steps may have up to 50 meV left. The size correction (after Kumagai and Oba) uses a static permittivity of 9.0.", "Only its likeliest places were calculated, so a lower one may have been missed. Only the nearest neighbours are listed, so longer bonds may be left out.", "The remaining notes are on the crystal's structure and ground state.", "The gap in r²SCAN+rVV10 is typically 20 to 30% too narrow, by our tests."], "structure": {"cell": {"a": 9.589, "c": 6.065}, "sites": [["Mg", "2a", 0, 0, 0], ["Cd", "8g", 0.1003, 0.2984, 0.5008], ["Se", "2c", 0, 0.5, 0.25], ["Se", "8g", 0.0973, 0.8044, 0.757]], "relaxed_in": "r²SCAN+rVV10", "starting_structure": "a calculated one, made by putting other elements into a structure from the Materials Project or the Crystallography Open Database and relaxing it with the learned potential PET-OMat"}, "values": {"host_band_gap_eV": 1.94, "stable_charges": [1, -1], "transition_levels": [{"charges": "+1/-1", "above_valence_band_eV": 1.81, "below_conduction_band_eV": 0.12}]}, "ground_state": {"method": "r²SCAN+rVV10", "program": "our DFT code", "energy_above_hull_meV_per_atom": 6, "magnetic_order": "none"}, "notes_on_the_results": {"notes": ["VASP then ran HSE06 on three of the defect's structures and on the perfect cell, with the atoms held. Those are the states that were stable in r²SCAN or might become so, and the hybrid hasn't tested any other charge. The valence-band top is the perfect cell's highest level, moved by r²SCAN's step from its k-point to the true top, and the gap of 1.9 eV is HSE06's by our DFT code.", "As the Fermi level rises through the gap, the defect's charge goes from +1 to −1. (+1/−1) lies 1.81 eV above the valence-band top and 0.12 eV below the conduction-band bottom. It takes more than one electron at once (negative U), and there the charge 0 lies 0.10 eV higher by a hydrogen-like estimate.", "Counting from the valence-band top, the study from r²SCAN+rVV10's energies, in the same gap, has (+1/−1) at 1.65 eV.", "At a charge of +1, it has 1 Se at 1.49 Å, and one Cd atom has moved 0.7 Å away from it. At a charge of −1, it has 1 Mg at 2.00 Å and 1 Cd at 2.00 Å."]}, "run_times": {"this_property": ["Our DFT code, r²SCAN single point, 2 runs (10 atoms): 7 s (32 k-points) and 14 s (160 k-points) on 4 vCPUs (AMD EPYC).", "Our DFT code, r²SCAN single point with band energies, 2 runs (10 atoms, 32 k-points): 7 s (bands at 3 k-points) and 23 s (bands at 45 k-points) on 4 vCPUs (AMD EPYC).", "Our DFT code, HSE06 single point (10 atoms, 45 k-points): 44 s on 16 vCPUs (Intel Xeon).", "Our DFT code, r²SCAN single point with band energies (10 atoms, 81 k-points, bands at 4 k-points): 11 s on 4 vCPUs (AMD EPYC).", "Our DFT code, r²SCAN DFPT Γ-point phonons, permittivity and Born charges with their ground state (10 atoms, 48 k-points, 192-point k-mesh for the density and further k-points of its own for the field's response): 6.6 min on 4 vCPUs (Intel Xeon Platinum 8488C).", "pydefect, finite-size charge corrections, 16 runs: 2 to 4 s each on 4 vCPUs, summing to 35 s.", "Its runs, timed or not, include those on the perfect crystal, and the semilocal search for the defect's structures."]}}